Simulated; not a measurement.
{"formula": "Sr5Sn2Bi2", "space_group": "Cmce", "property": "altermagnetism and spin splitting", "method": {"name": "r²SCAN+rVV10", "program": "dft", "known_error": "Its classing of a given order agreed with a second analysis for all 137 antiferromagnets in our tests, so it is as sure as the calculated order and structure."}, "notes": ["The values leave out spin–orbit coupling."], "caution": "The crystal's structure or ground state is in some doubt; see the notes after the results.", "values": {"is_altermagnet": false, "largest_spin_moment_within_a_sphere_μB": 0.15, "best_other_order_less_best_altermagnet_meV_per_magnetic_atom": -8.0}, "structure": {"cell": {"a": 17.223, "b": 8.798, "c": 8.769}, "sites": [["Sr", "4a", 0, 0, 0], ["Sr", "16g", 0.1437, 0.1731, 0.3299], ["Sn", "8f", 0, 0.1133, 0.6141], ["Bi", "8d", 0.1991, 0, 0]], "relaxed_in": "r²SCAN+rVV10", "starting_structure": "a calculated one from the Alexandria database"}, "ground_state": {"method": "r²SCAN+rVV10", "program": "dft", "energy_above_hull_meV_per_atom": 48, "magnetic_order": "antiferromagnetic"}, "notes_on_the_results": {"notes": ["In the calculated order, spins are parallel out to 8.80 Å, and opposed in all of the Sn–Sn pairs at 8.94 Å and in all at 9.16 Å. The real crystal's pattern can be another.", "It isn't an altermagnet, since a translation takes one spin's atoms to the other's, which makes the two spins' bands the same at every k-point. Of the orders that were searched, the best altermagnet lies 8 meV per Sn higher. That compares the best order of each sort on the structure and k-points of the search's rougher runs, and so leaves out what each gains by relaxing.", "The remaining notes are on the crystal's structure and ground state.", "DFT often gives a metal weak moments that the real one lacks, so this one's may not be real.", "The ground state's bands, in r²SCAN+rVV10, touch or overlap only slightly, and that functional can close a real gap.", "Spin–orbit coupling takes the ground state's density of states at the Fermi level from 0.18 to 0.36 per eV per atom."]}}